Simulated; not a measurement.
{"formula": "Na(H3PO4)(H2PO4)", "space_group": "P2_1/c", "property": "band gap under pressure", "method": {"name": "r²SCAN, from cells of slightly less and more volume with the shape and atoms relaxed, at 0 K", "program": "dft", "known_error": "In our tests of r²SCAN on nine mostly stiff crystals without moments, the gap's dE/d ln V was on average 1.0 eV from the measured one and its dE/dP 7 meV per GPa, though a soft crystal's error per GPa can be many times that."}, "notes": ["The remaining notes are on the crystal's structure and ground state.", "The gap in r²SCAN is typically 20 to 30% too narrow, by our tests."], "values": {"gap_slope_with_pressure_meV_per_GPa": 114, "gap_slope_with_log_volume_eV": -3.33, "least_direct_gap_slope_with_log_volume_eV": -3.33, "hydrostatic_bulk_modulus_GPa": 29.2}, "structure": {"cell": {"a": 8.479, "b": 7.79, "c": 10.399, "beta": 90.66}, "sites": [["Na", "4e", 0.2209, 0.0878, 0.1635], ["H", "4e", 0.0411, 0.598, 0.8998], ["H", "4e", 0.1697, 0.7073, 0.1904], ["H", "4e", 0.1915, 0.0377, 0.8595], ["H", "4e", 0.4366, 0.1546, 0.5206], ["H", "4e", 0.4745, 0.6683, 0.6655], ["P", "4e", 0.0392, 0.2413, 0.43], ["P", "4e", 0.4143, 0.5068, 0.1921], ["O", "4e", 0.0034, 0.2138, 0.5758], ["O", "4e", 0.106, 0.0859, 0.3658], ["O", "4e", 0.1136, 0.696, 0.6422], ["O", "4e", 0.1505, 0.1014, 0.9403], ["O", "4e", 0.259, 0.5561, 0.2533], ["O", "4e", 0.3842, 0.1576, 0.6074], ["O", "4e", 0.463, 0.547, 0.7008], ["O", "4e", 0.4864, 0.65, 0.1145]], "relaxed_in": "r²SCAN", "starting_structure": "a measured one, of the deuterated compound, from the Crystallography Open Database"}, "ground_state": {"method": "r²SCAN", "program": "dft", "energy_above_hull_meV_per_atom": 0, "band_gap_eV": 6.41, "magnetic_order": "none"}, "notes_on_the_results": {"notes": ["With 2% less and more volume (steps of 0.02 in ln V), and the shape and atoms relaxed, the pressure changes by +0.62 and −0.55 GPa, which is a bulk modulus of 29.2 GPa. Each 1% of volume changes a by 0.55%, b by 0.23% and c by 0.23%, and the angles too.", "The r²SCAN gap changes by +65 meV when squeezed and by −68 meV when stretched, so dE/d ln V is −3.33 eV and dE/dP is 113.8 meV per GPa.", "The gap stays direct, so the least direct gap has nearly the same slope."]}, "run_times": {"this_property": ["r²SCAN relaxation in a fixed cell, 7 runs (64 atoms, 72 k-points): from 34 s (2 steps) to 95 s (7 steps) on 16 vCPUs (AMD EPYC), summing to 7.7 min.", "r²SCAN single point with band energies, 3 runs (64 atoms, 18 k-points, bands at 47 k-points): 25 to 31 s each on 16 vCPUs (AMD EPYC), summing to 81 s.", "Together these used 2.4 vCPU-hours."]}}